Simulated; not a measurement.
{"formula": "RuAgZn2", "space_group": "P4/mmm", "property": "relaxed structure and formation energy", "method": {"name": "r²SCAN", "program": "dft", "known_error": "On alloys and other crystals with few anions or none in our tests, it missed measured formation enthalpies by 0.05 eV per atom and volumes by 1.5% on average. Its competing phases and elements may have used any of our builds. Put on one zero, their energies agreed within 0.13 meV per atom in nine of ten, but about one magnetic run in fifty ended in another state."}, "notes": ["A learned potential took the relaxation's first steps, and DFT finished it. No distortion of lower symmetry was looked for, except any that an order of spins or orbitals brings, so the crystal may be unstable against one.", "The hull is built from a list of measured and predicted phases of these elements, in the same method. Most of those were relaxed by a learned potential and then loosely by DFT, which in a few left the potential's cell as it was.", "In our tests the cohesive energies of 22 transition metals missed by 0.4 eV per atom on average, and a compound carries its elements' errors in proportion.", "The states at the Fermi level are averaged over about 0.1 eV.", "The formation energy is relative to hcp Ru, fcc Ag and hcp Zn.", "Our list of phases has no other structure of this formula, so none was compared."], "structure": {"cell": {"a": 4.16, "c": 3.272}, "sites": [["Ru", "1a", 0, 0, 0], ["Ag", "1c", 0.5, 0.5, 0], ["Zn", "2e", 0, 0.5, 0.5]], "relaxed_in": "r²SCAN", "before_relaxation": {"source": "a calculated one from the Alexandria database", "space_group": "P4/mmm", "cell": {"a": 4.206, "c": 3.319}, "sites": [["Ru", "1a", 0, 0, 0], ["Ag", "1c", 0.5, 0.5, 0], ["Zn", "2e", 0, 0.5, 0.5]]}}, "values": {"formation_energy_eV_per_atom": -0.055, "energy_above_hull_meV_per_atom": 62, "cohesive_energy_eV_per_atom": 3.08, "band_gap_eV": 0.0, "states_at_fermi_level_per_eV_per_atom": 0.35, "unenhanced_sommerfeld_coefficient_mJ_per_K2_per_mol_of_atoms": 0.83, "density_g_per_cm3": 9.96, "volume_Å3_per_atom": 14.15, "magnetic_order": "none", "dimensions_of_bonding": 3, "is_polar": false, "nearest_neighbours_Å": {"Ag–Zn": 2.65, "Ru–Zn": 2.65}, "neighbours": {"Ru": "8 Zn at 2.65 Å and 4 Ag at 2.94 Å", "Ag": "8 Zn at 2.65 Å and 4 Ru at 2.94 Å", "Zn": "4 Ru at 2.65 Å, 4 Ag at 2.65 Å and 4 Zn at 2.94 Å"}, "shortest_distances_of_other_pairs_Å": {"Ru–Ru": 3.27, "Ag–Ag": 3.27}, "lowest_mixture_of_other_formulas": [{"formula": "RuZn3", "space_group": "I4/mmm", "share_of_atoms": 0.667, "formation_energy_eV_per_atom": -0.175, "structure_is_from": "the Materials Project"}, {"formula": "Ag", "share_of_atoms": 0.25}, {"formula": "Ru", "share_of_atoms": 0.083}], "energy_above_that_mixture_meV_per_atom": 62}, "notes_on_the_results": {"notes": ["No lower state came from starting with parallel or opposed spins."]}, "run_times": {"relaxation_and_ground_state": ["The learned potential PET-MAD, first guess at the structure, which DFT may not use (4 atoms): 12 s on 4 vCPUs (Intel Xeon).", "r²SCAN single point, 11 runs: from 5 s (4 atoms, 576 k-points, light settings) to 17 s (8 atoms, 288 k-points, spin-polarised, light settings) on 4 vCPUs (AMD EPYC), summing to 1.9 min.", "r²SCAN relaxation (4 atoms, 686 k-points, 6 steps): 12 s on 4 vCPUs (AMD EPYC).", "r²SCAN relaxation (4 atoms, 3,718 k-points, 4 steps): 9 s on 16 vCPUs (AMD EPYC).", "r²SCAN single point with band energies (4 atoms, 768 k-points, bands at 333 k-points): 11 s on 4 vCPUs (AMD EPYC).", "Together these used 12 vCPU-minutes."]}}